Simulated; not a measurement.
{"formula": "Hg2PaBr5", "space_group": "I4/mmm", "property": "electric field gradients and quadrupole couplings", "method": {"name": "r²SCAN+rVV10", "program": "dft", "known_error": "In our tests on 74 crystals, none a known magnet or with a U, 83 quadrupole couplings lay typically 10% from the measured ones, but small ones can be far off, and in four salts with nearly degenerate d orbitals Fe's Mössbauer splittings were mostly 1.6 to 3 times too large."}, "notes": ["The gradients are for atoms at rest. Vzz is the tensor's principal value of largest size. A coupling is the size of eQVzz/h, for the isotope's tabulated quadrupole moment Q (Stone, IAEA, INDC(NDS)-0833, 2021). A site's number counts its element's sites in the structure's order. The gradients are calculated with harder PAW data than usual, which can change the gradients at elements other than Hg by about a tenth.", "Spin–orbit coupling is left out, which can move the gradients at and beside Hg and Pa. In our tests it moved some heavy elements' by next to nothing, and Bi's in Bi₂Se₃ by over half.", "The gradients are those of the magnetic state, whose order, uneven filling of the orbitals or slight distortion can give a site a gradient or an asymmetry that the structure's symmetry forbids. Where it makes a site's atoms differ, the largest is given. An NQR line leaves out the hyperfine field of that order, which would split it.", "The remaining notes are on the crystal's structure and ground state.", "Few compounds of Pa have been made, so a missing competing phase is likelier than usual.", "A partly filled 5f shell has several states in r²SCAN, and a calculation can end in one that is up to 0.1 eV per atom above the lowest, with another gap and another ranking of the magnetic orders.", "r²SCAN+rVV10 can give a metal moments that are too large, or that the real one lacks, and can choose the wrong order."], "caution": "The crystal's structure or ground state is in some doubt; see the notes after the results.", "values": {"sites": {"Pa": {"Vzz_1e21_V_per_m2": null}, "Br1": {"Vzz_1e21_V_per_m2": 18.5, "asymmetry": 0.0, "isotope": "79Br", "quadrupole_coupling_size_MHz": 138, "highest_NQR_line_MHz": 69.1}, "Br2": {"Vzz_1e21_V_per_m2": 4.6, "asymmetry": 0.27, "isotope": "79Br", "quadrupole_coupling_size_MHz": 34.3, "highest_NQR_line_MHz": 17.4}}}, "structure": {"cell": {"a": 10.131, "c": 5.717}, "sites": [["Hg", "4d", 0, 0.5, 0.25], ["Pa", "2a", 0, 0, 0], ["Br", "2b", 0, 0, 0.5], ["Br", "8h", 0.1872, 0.1872, 0]], "relaxed_in": "r²SCAN+rVV10", "starting_structure": "a calculated one from the Alexandria database"}, "ground_state": {"method": "r²SCAN+rVV10", "program": "dft", "energy_above_hull_meV_per_atom": 94, "magnetic_order": "antiferromagnetic", "kind_of_order_is_decided_in_this_method": false}, "notes_on_the_results": {"notes": ["In 10²¹ V/m², Vzz comes out as +36.6 (asymmetry 0.00) at Pa. That isn't given as a value, since the f shell may be partly filled, and this calculation can't be relied on for which of its orbitals are filled.", "At Br1 and Br2, a coarser mesh of k-points may change the gradient by up to a quarter, or by 0.04 × 10²¹ V/m² where it is small.", "The remaining notes are on the crystal's structure and ground state.", "The ground state's moments on protactinium are the spins alone, without the orbital moments that spin–orbit coupling brings. The real moments on protactinium, and their order, may be quite different, or they may vanish.", "The magnetic order is undecided, since the lowest states are too close to rank with confidence.", "r²SCAN puts the filled 5f levels of protactinium too high and the empty ones too low, which can close a gap. Such salts are usually insulators, so the real crystal may well have a gap.", "Spin–orbit coupling takes the ground state's largest spin moment from 0.44 to 0.29 μB."]}, "run_times": {"this_property": ["r²SCAN+rVV10 single point with electric field gradients (16 atoms, 384 k-points, spin-polarised, 800 eV cutoff): 8.5 min on 32 vCPUs (Intel Xeon).", "r²SCAN+rVV10 single point with electric field gradients (16 atoms, 175 k-points, spin-polarised, 800 eV cutoff): 8.0 min on 16 vCPUs (Intel Xeon).", "Together these used 6.7 vCPU-hours."]}}